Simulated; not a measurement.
{"fragment": "AlCpCl", "formula": "AlC5H5Cl", "abbreviations": {"Cp": "cyclopentadienyl, C5H5"}, "face": "θ-CuAl₂(101)", "about": "Part of a network of reactions for the thermal atomic layer deposition of CuAl2 on itself. The slab was cut from the crystal at rev-vdW-DF2's lattice (a = 6.044, c = 4.870 Å), and is 6.3 Å thick, with its lowest 42% of atoms held and Al and Cu outermost. In rev-vdW-DF2 its surface energy is 20% above that of the lowest face that was tried, (001), at chemical potentials midway between those of the film's equilibria with its two neighbouring solids. In rev-vdW-DF2's tests of this slab with Cl, CO and an adatom, a finer k-mesh than the energies' moved an energy of adsorption by up to 0.03 eV (2.5%), a wider cell (where the site was the same) by 0.01 eV (1.1%), and more held layers by 0.11 eV (10.4%), where the percentages are of those energies' mean size. By rev-vdW-DF2's static energies this ending would take up more Al even at the film's Al-poor limit, so a lone fragment here binds to a face that would probably be partly covered. The film is taken to be this form of the crystal, though it may grow in another, or be amorphous.", "method": "Plane-wave PAW DFT. rev-vdW-DF2 made the structures and vibrations, from starts that learned potentials proposed, and r²SCAN+rVV10, optB88-vdW and RPBE are single points on those structures. optB88-vdW is close kin to rev-vdW-DF2, so their agreement shows little, and RPBE has no dispersion, so it binds large fragments too weakly. A star marks what is adsorbed. Each fragment is alone in its cell on a clean face, where a film that grows is crowded and rough. Energies are electronic, with no zero-point energy unless they say so. The slab is Al48Cu24, with its lowest 30 atoms held, in a cell of 1.41 nm² by 25 Å, with a dipole correction. Its k-mesh is 2×2 shifted for structures and 3×3 shifted for energies, which are extrapolated from a Gaussian smearing of 0.2 eV. Each energy had a search for lower electronic states. rev-vdW-DF2's also tested for a magnet, and the other methods have spin only where it found one. Free molecules and solids were relaxed in rev-vdW-DF2 too, in cells and meshes of their own, and each method has one cutoff for them and the slab. Atoms count as bonded within 1.22 times the sum of their covalent radii plus 0.1 Å, and hollows of different stacking aren't told apart. Wavenumbers are with the slab held still, so by the reduced mass the stretch of a bond to one of its atoms is too low, by up to about half where that atom is much the lighter.", "search": "The learned potential PET-MAD relaxed 112 starts, which were made by docking it at random sites. It then tried 96 changes to the lowest. Another learned potential relaxed 144 more starts. DFT relaxed 5 of the proposed structures.", "known_errors": ["Against 9 binding energies of H, O and small molecules on Ru, Rh and Ir, derived from measurements, the mean absolute error was 0.33 eV (29% of the mean size) in rev-vdW-DF2, 0.49 (43%) in r²SCAN+rVV10, 0.33 (29%) in optB88-vdW and 0.29 (25%) in RPBE. In rev-vdW-DF2, all of them were too strong. RPBE's error is mostly that of NH₃ and two alkanes, which it binds too weakly or not at all. In rev-vdW-DF2, 7 differences between them of over 0.2 eV (0.61 on average) were 25% off, and 100% had the right sign. So rev-vdW-DF2 missed our pass mark (0.2 eV and 25%, with differences under 50% off and 85% right in sign). Trends between faces are barely tested. No measured case had a halogen, a precursor or a large ligand, or was on Mo or a compound.", "In all 26 whole reactions that were checked against tabulated enthalpies (of metal halides, carbonyls and RuO₄), all four methods put the way from the gaseous precursor to the film too far uphill, by a mean 1.6 to 1.9 eV a molecule (47% to 57% of the mean size). Their spread doesn't show this error, and how it's shared among the steps is unknown.", "A random 75 early fragments were searched again, about three times as hard and from another seed. In rev-vdW-DF2 that found a state over 0.1 eV lower (3% of a mean formation energy) in 6 of them, by at most 0.8 eV. The larger ones among them had had about 50 to 65 starts on PET-MAD, where later ones have 112."], "first_starts_that_became_something_else_on_PET-MAD": {"Al(Cp)* + Cl*": 30}, "formation_energy_eV": {"reaction": "Al(solid) + 5 CH4(g) + HCl(g) → AlCpCl* + 8 H2(g)", "rev-vdW-DF2": 3.58, "r²SCAN+rVV10": 4.18, "optB88-vdW": 3.37, "RPBE": 5.08, "range": "1.71 eV, 42% of their mean size (0.81 eV without RPBE)", "signs": "agree"}, "in_rev-vdW-DF2": {"bonded": "Al to 1 Al and 1 Cu; Cl to 1 Al", "bonds_to_the_slab_Å": {"Al1–Cu(s)": [2.42], "Al1–Al(s)": [2.71], "Cl12–Al(s)": [2.62]}, "own_bonds_Å": {"Al1–C4": 2.13, "C2–C4": 1.43, "Al1–C6": 2.19, "C4–C6": 1.45, "C6–C8": 1.42, "C2–C10": 1.4, "C8–C10": 1.41, "Al1–Cl12": 2.28}, "bader_charge_e": -0.08, "bader_charges_e": {"Al1": 1.49, "C2": -0.09, "C4": -0.38, "C6": -0.31, "C8": -0.1, "C10": -0.07, "Cl12": -0.87}, "work_function_eV": {"clean": 4.6, "with_it": 4.3}, "d_band_centre_of_the_bonded_atoms_when_clean_eV": -3.3, "largest_move_of_a_slab_atom_Å": 0.23, "wavenumbers_cm-1": "31 42 55 61 72 113 124 127 188 206 319 440 576 602 758 764 793 824 832 856 895 988 1001 1053 1059 1112 1244 1329 1347 1419 1435 3106 3116 3128 3133 3143", "poses_and_their_eV_above_it_on_the_structures_mesh": [["Al to 1 Al and 1 Cu; Cl to 1 Al", 0.0], ["Al to 1 Al and 1 Cu; C to 1 Al", 0.07], ["Al to 1 Al and 1 Cu; Cl to 1 Al", 0.23]], "structure_Å": "Al1 0.00 0.00 1.86; C2 2.16 0.65 3.14; H3 3.10 0.15 2.93; C4 1.02 0.03 3.73; H5 0.98 -0.95 4.21; C6 -0.03 1.03 3.78; H7 -1.00 0.92 4.27; C8 0.50 2.22 3.22; H9 -0.05 3.15 3.08; C10 1.84 1.98 2.84; H11 2.50 2.69 2.33; Cl12 -1.80 -1.36 2.20; Cu(s) 1.08 -0.30 -0.28; Al(s) -0.31 1.84 -0.10; Al(s) -3.16 -1.92 0.04"}, "run_times": ["a search for a fragment's poses with the learned potential PET-MAD (84 atoms): 805 s on 16 vCPUs (AMD EPYC).", "relaxations with a learned potential, and not DFT (84 atoms): 31 s on one shared H100.", "rev-vdW-DF2 relaxation of a slab, 6 runs (72 to 84 atoms): 53 to 378 s each on 16 vCPUs (AMD EPYC, Intel Xeon).", "rev-vdW-DF2 single point on a slab, with a search for lower electronic states, 4 runs (72 to 84 atoms): 18 to 295 s each on 16 vCPUs (AMD EPYC, Intel Xeon).", "r²SCAN+rVV10 single point on a slab, with a search for lower electronic states, 2 runs (72 to 84 atoms): 174 to 322 s each on 16 vCPUs (AMD EPYC, Intel Xeon).", "optB88-vdW single point on a slab, with a search for lower electronic states, 2 runs (72 to 84 atoms): 32 to 55 s each on 16 vCPUs (AMD EPYC, Intel Xeon).", "RPBE single point on a slab, with a search for lower electronic states, 2 runs (72 to 84 atoms): 27 to 44 s each on 16 vCPUs (AMD EPYC).", "rev-vdW-DF2 force constants of an adsorbate by finite differences in the DFT code, 2 runs (84 atoms): 447 to 624 s each on 16 vCPUs (AMD EPYC)."]}